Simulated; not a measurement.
{"formula": "Na2B4O7", "space_group": "P-1", "property": "relaxed structure and ground state", "method": {"name": "PBEsol", "program": "dft", "in_general": "The crystal is relaxed with density functional theory in a plane-wave PAW code, using PBEsol, a GGA functional, with spin. DFT starts from a learned potential's guess (PET-MAD or PET-OMat) where that lies near the starting structure, and from the starting structure too where the guess goes far. A few collinear magnetic orders are tried wherever a moment survives, and the relaxation keeps the starting symmetry unless such an order lowers it. All this is at 0 K, for perfectly ordered crystals, without zero-point energy, spin–orbit coupling, a Hubbard U or long-range dispersion forces."}, "values": {"volume_Å3_per_atom": 11.44, "density_g_per_cm3": 2.25, "formation_energy_eV_per_atom": -2.411, "band_gap_eV": 4.66, "least_direct_gap_eV": 4.72, "magnetic_order": "none"}, "structure": {"cell": {"a": 6.552, "b": 8.674, "c": 10.515, "alpha": 93.15, "beta": 94.49, "gamma": 90.72}, "sites": [["Na", "2i", 0.0248, 0.0413, 0.2695], ["Na", "2i", 0.0589, 0.582, 0.6433], ["Na", "2i", 0.3264, 0.1586, 0.4809], ["Na", "2i", 0.391, 0.3657, 0.8875], ["B", "2i", 0.1084, 0.3174, 0.0769], ["B", "2i", 0.154, 0.747, 0.0909], ["B", "2i", 0.1682, 0.7784, 0.4733], ["B", "2i", 0.2513, 0.7386, 0.8686], ["B", "2i", 0.3392, 0.5583, 0.3637], ["B", "2i", 0.3791, 0.8177, 0.2987], ["B", "2i", 0.4277, 0.3241, 0.2284], ["B", "2i", 0.4497, 0.9446, 0.7786], ["O", "2i", 0.0228, 0.8195, 0.5468], ["O", "2i", 0.0291, 0.7053, 0.8355], ["O", "2i", 0.0507, 0.2935, 0.9464], ["O", "2i", 0.189, 0.8109, 0.212], ["O", "2i", 0.1902, 0.6146, 0.4416], ["O", "2i", 0.2841, 0.9007, 0.8399], ["O", "2i", 0.3014, 0.7236, 0.008], ["O", "2i", 0.3057, 0.3611, 0.1086], ["O", "2i", 0.3123, 0.876, 0.4242], ["O", "2i", 0.3469, 0.4029, 0.3427], ["O", "2i", 0.362, 0.6337, 0.7884], ["O", "2i", 0.3995, 0.1569, 0.2517], ["O", "2i", 0.4536, 0.0941, 0.7426], ["O", "2i", 0.4608, 0.6599, 0.3085]], "relaxed_in": "PBEsol", "starting_structure": "a measured one from the Crystallography Open Database", "before_relaxation": {"space_group": "P-1", "cell": {"a": 6.549, "b": 8.626, "c": 10.491, "alpha": 93.25, "beta": 94.87, "gamma": 90.84}, "sites": [["Na", "2i", 0.0229, 0.0362, 0.2725], ["Na", "2i", 0.0608, 0.5781, 0.6437], ["Na", "2i", 0.3247, 0.1606, 0.4823], ["Na", "2i", 0.3898, 0.367, 0.8875], ["B", "2i", 0.1079, 0.3192, 0.0778], ["B", "2i", 0.1555, 0.7444, 0.0909], ["B", "2i", 0.1715, 0.7778, 0.4741], ["B", "2i", 0.2507, 0.7399, 0.8685], ["B", "2i", 0.3445, 0.556, 0.3666], ["B", "2i", 0.3817, 0.8155, 0.2994], ["B", "2i", 0.4291, 0.3227, 0.2288], ["B", "2i", 0.4489, 0.9466, 0.7797], ["O", "2i", 0.0253, 0.8189, 0.5449], ["O", "2i", 0.0281, 0.7053, 0.8351], ["O", "2i", 0.049, 0.2966, 0.9473], ["O", "2i", 0.1913, 0.8067, 0.2124], ["O", "2i", 0.1965, 0.6127, 0.4443], ["O", "2i", 0.284, 0.9026, 0.8408], ["O", "2i", 0.3016, 0.7226, 0.008], ["O", "2i", 0.3049, 0.3636, 0.1101], ["O", "2i", 0.3144, 0.8756, 0.4243], ["O", "2i", 0.3513, 0.4007, 0.345], ["O", "2i", 0.3607, 0.6348, 0.7879], ["O", "2i", 0.4005, 0.1544, 0.2497], ["O", "2i", 0.4516, 0.096, 0.7425], ["O", "2i", 0.4653, 0.6584, 0.3116]]}}, "measured": ["Measured at 298 K: a = 6.549 Å, b = 8.626 Å, c = 10.491 Å, α = 93.25°, β = 94.87° and γ = 90.84° (Nishiyasu and Kyono, Journal of Mineralogical and Petrological Sciences, 2023; COD 1570775). The relaxed volume is 0.9% larger. In the measured cell, the relaxed fractional coordinates put every atom within 0.06 Å of its measured place."], "notes_on_the_results": {"notes": ["Relaxed Na₂B₄O₇: space group P-1, 52 atoms in the primitive cell, 11.44 Å³ per atom, 2.25 g/cm³", "Neighbours: Na1 has 6 O at 2.27 to 2.85 Å [1 more O at 3.32 Å]. Na2 has 6 O at 2.26 to 2.68 Å. Na3 has 7 O at 2.30 to 2.90 Å. Na4 has 7 O at 2.35 to 3.07 Å [2 more O at 3.36 to 3.38 Å]. B1, B2, B3, B5 and B8 have 3 O at 1.31 to 1.45 Å. B4, B6 and B7 have 4 O at 1.44 to 1.50 Å. O1 has 1 B at 1.31 Å and 3 Na (1 at 2.27, 1 at 2.30 and 1 at 2.35 Å). O2 has 2 B at 1.36 and 1.49 Å (124° apart) and 2 Na at 2.26 and 2.53 Å. O3, O4, O6 and O7 have 2 B at 1.36 to 1.49 Å (118 to 130° apart) and 1 Na at 2.32 to 2.44 Å. O5, O10, O11 and O12 have 2 B at 1.36 to 1.50 Å (117 to 124° apart) and 2 Na at 2.38 to 2.68 Å. O8 and O14 have 2 B at 1.35 to 1.49 Å (115 to 125° apart) and 2 Na (1 at 2.35 to 2.44 and 1 at 2.90 to 3.07 Å). O9 has 2 B at 1.41 and 1.49 Å (113° apart) and 3 Na (1 at 2.49, 1 at 2.52 and 1 at 2.85 Å). O13 has 2 B at 1.37 and 1.44 Å (129° apart) and 2 Na at 2.79 and 2.90 Å. The shortest Na–B distance is 2.67 Å and Na–Na 2.98 Å.", "Formation energy: −2.411 eV per atom, from bcc Na (space group Im-3m), α-rhombohedral B (space group R-3m) and O₂ molecules.", "Magnetism: no moments survive from a start with parallel spins.", "Band gap (PBEsol): 4.66 eV, indirect, from the zone-boundary point k = (0, 0.5, −0.5) to Γ. The least direct gap is 4.72 eV, at Γ. Here k is in the reciprocal axes of the conventional cell."]}, "run_times": {"this_calculation": ["The learned potential PET-MAD, first guess at the structure, which DFT may not use (52 atoms): 20 s on 4 vCPUs (Intel Xeon).", "PBEsol single point, 2 runs (52 atoms): 9 s (18 k-points, spin-polarised) and 53 s (72 k-points) on 16 vCPUs.", "PBEsol relaxation (52 atoms, 18 k-points, 9 steps): 12 s on 16 vCPUs (AMD EPYC).", "PBEsol single point with band energies, 2 runs (52 atoms, 18 k-points): 8 s (bands at 29 k-points) and 12 s (bands at 72 k-points) on 16 vCPUs (AMD EPYC).", "Together these used 26 vCPU-minutes."]}}